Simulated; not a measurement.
{"formula": "Na2ScPaS4", "space_group": "P2/m", "property": "magnetic ground state among collinear orders", "method": {"name": "r²SCAN", "program": "dft", "known_error": "On compounds of Ce, Yb and the actinides in our tests, it told rightly whether a magnet has a net moment or is an antiferromagnet in 29 of 41, and gave moments to 30 of 43 that have no magnetic order. Its competing phases and elements may have used any of our builds. Put on one zero, their energies agreed within 0.13 meV per atom in nine of ten, but about one magnetic run in fifty ended in another state."}, "notes": ["The moments are spins alone, and a site's is that within a sphere whose radius is about 0.4 of its atom's shortest bond.", "The values with spin–orbit coupling rest on a further run, with no atom moved and the spins started along c. All the others leave it out.", "Few compounds of Pa have been made, so a missing competing phase is likelier than usual.", "A partly filled 5f shell has several states in r²SCAN, and a calculation can end in one that is up to 0.1 eV per atom above the lowest, with another gap and another ranking of the magnetic orders.", "The moments on protactinium are the spins alone, without the orbital moment, which opposes the spin and is usually as large or larger. The real moments on protactinium, and their order, may be quite different, or they may vanish.", "r²SCAN puts the filled 5f levels of protactinium too high and the empty ones too low, which can close a gap.", "r²SCAN can give a metal moments that are too large, or that the real one lacks, and can choose the wrong order."], "caution": "Some of these results are doubtful; see the notes after them.", "structure": {"cell": {"a": 6.731, "b": 3.824, "c": 7.054, "beta": 107.92}, "sites": [["Na", "1a", 0, 0, 0], ["Na", "1e", 0.5, 0.5, 0], ["Sc", "1f", 0, 0.5, 0.5], ["Pa", "1g", 0.5, 0, 0.5], ["S", "2m", 0.2308, 0, 0.7217], ["S", "2n", 0.2419, 0.5, 0.2659]], "relaxed_in": "r²SCAN", "starting_structure": "a calculated one from the Alexandria database"}, "values": {"magnetic_order": "antiferromagnetic", "kind_of_order_is_decided_in_this_method": true, "net_moment_μB_per_formula_unit": 0.0, "site_moments_μB": {"Sc": [0.22, -0.22], "Pa": [1.03, -1.03]}, "with_spin_orbit": {"sizes_of_spin_moments_μB": {"Sc": 0.22, "Pa": 0.95}}, "without_it_on_the_same_k_points": {"sizes_of_spin_moments_μB": {"Sc": 0.22, "Pa": 1.03}}, "list_of_orders": [{"order": "the ground state's order (spins opposed in none of the Pa–Pa pairs at 3.82 Å, none at 6.73 Å and all at 7.05 Å)", "energy_meV_per_magnetic_atom": -8.3}, {"order": "spins opposed in none of the Pa–Pa pairs at 3.82 Å, none at 6.73 Å and half at 7.05 Å", "energy_meV_per_magnetic_atom": -4.7}, {"order": "parallel spins", "energy_meV_per_magnetic_atom": 0}, {"order": "spins opposed in none of the Pa–Pa pairs at 3.82 Å, all at 6.73 Å and none at 7.05 Å", "energy_meV_per_magnetic_atom": 31}, {"order": "spins opposed in all of the Pa–Pa pairs at 3.82 Å, none at 6.73 Å and all at 7.05 Å", "energy_meV_per_magnetic_atom": 150}]}, "ground_state": {"method": "r²SCAN", "program": "dft", "energy_above_hull_meV_per_atom": 46}, "notes_on_the_results": {"notes": ["By their coarse meshes of k-points, the list's energies can be several meV off.", "Spins are parallel out to 6.73 Å, and opposed in all of the Pa–Pa pairs at 7.05 Å and in none at 7.65 Å. The spins form alternating (001) layers, 6.7 Å apart.", "This is the lowest state found from ten collinear starts. The list's distances and energies, per Pa, are from rougher runs with fewer k-points, on the structure relaxed from parallel spins. With the full k-points, and relaxed only where that promised a gain, this state lies 8.1 meV per Pa below parallel spins. Relaxing this order promised next to no gain, so its structure is the one to which the parallel start relaxed. The list leaves out further states, from +34 up."]}}